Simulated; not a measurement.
{"series": "A molecule breaks one of a surface atom's bonds (the etchant: HF; the proton's relay: none; the atom's end groups: F₃; the atom's bonds to the solid: 1; the earlier steps: 1 × HF; the kind of bond: one to the solid)", "what_changes": "the surface and its site", "about": "These values are gathered from the members' own records, and the series may have further members that aren't given here. A pair of members is compared in the methods that have both. The methods disagree on it if two put it in opposite orders, each by more than any stated margin, and it's otherwise too close to tell if one is within that margin. Signs are counted likewise. A percentage is null where the mean size is within the margin. Agreement between methods doesn't show that they're right.", "quantities": [{"quantity": "the barrier from the lowest earlier minimum on the surface to the saddle, in eV", "methods_and_checks": ["Plane-wave PAW DFT on slabs in VASP 6.6.1, with no zero-point terms. A learned potential proposed the structures, r²SCAN+rVV10 converged them, and any other method is a single point on those. Where 17 saddles from the same search were set against experiments, mostly for small molecules on silicon and metals, r²SCAN+rVV10's energy from the gas was off by 0.38 eV on average (70% of their mean size), and too low in 16. Against seven measured activation energies of eliminations from silanes, halodisilanes and germanes in the gas, r²SCAN+rVV10 with zero-point terms was off by 0.18 eV on average (8%), and missed our mark on the changes between like reactions (0.28 eV off, or about 100% of their mean size). On those molecules ωB97M-V (7%) and CCSD(T) (5%) met our marks. The highest step of one atom's removal didn't predict the measured activation energies of eight whole etches of Si and SiO₂, and missed our mark. Three of those, all by halogens or their atoms, had a stage for which no path to a stable product was found, and the other five were off by 0.8 eV on average (about 80%). These checks, and any counts of repeated searches, are from calculations in our DFT code, another code. The quickest 26 of 28 steps that were searched afresh in both codes had the same sort of outcome, though in one a search found only a part of the path. Their r²SCAN+rVV10 barriers and other energies differed by a mean 0.018 eV (under 2%), and by at most 0.05 eV but for two reaction energies (0.13 and 0.28 eV), whose searches probably found different products. The other 2 weren't compared. RPBE has no dispersion term, so can put a state that dispersion binds, as it does a large adsorbed molecule, far too high. The methods' agreement is therefore also counted without it. A value “on a cluster” is a hybrid's on the slab, corrected to the named method on a cluster that is cut from it, and so isn't independent of that hybrid's."], "members": [{"member": "amorphous SiO₂ with 4.1 F per nm²; site 2; (*O)SiF₃; bond to *O (a back bond)", "note": "Its own record lists a doubt.", "r²SCAN+rVV10": 0.97, "CCSD(T) on a cluster": 1.23, "HSE06-D3(BJ)": 1.09, "rev-vdW-DF2": 0.94, "RPBE": 1.17, "ωB97M-V on a cluster": 1.12}, {"member": "α-quartz SiO₂(0001) with 9.7 F per nm²; site 1; (*O)SiF₃; bond to *O (a back bond)", "note": "Its own record lists a doubt.", "r²SCAN+rVV10": 1.08, "CCSD(T) on a cluster": 1.35, "HSE06-D3(BJ)": 1.21, "rev-vdW-DF2": 1.04, "RPBE": 1.32, "ωB97M-V on a cluster": 1.21}], "agreement": {"margin": 0.03, "all methods but CCSD(T) on a cluster and RPBE and ωB97M-V on a cluster": {"on_each_member's_sign": {"agree": 2, "disagree": 0}, "on_each_pair's_order": {"agree": 1, "disagree": 0}}, "all methods": {"on_each_member's_sign": {"agree": 2, "disagree": 0}, "on_each_pair's_order": {"agree": 1, "disagree": 0}}, "HSE06-D3(BJ) against r²SCAN+rVV10": {"on_each_member's_sign": {"agree": 2, "disagree": 0}, "on_each_pair's_order": {"agree": 1, "disagree": 0}, "mean_difference": 0.125, "mean_absolute_difference_as_percent_of_the_mean_size": 12.2, "mean_absolute_difference_in_changes_between_members_as_percent_of_their_mean_size": 9.1}, "rev-vdW-DF2 against r²SCAN+rVV10": {"on_each_member's_sign": {"agree": 2, "disagree": 0}, "on_each_pair's_order": {"agree": 1, "disagree": 0}, "mean_difference": -0.035, "mean_absolute_difference_as_percent_of_the_mean_size": 3.4, "mean_absolute_difference_in_changes_between_members_as_percent_of_their_mean_size": 9.1}, "CCSD(T) on a cluster against r²SCAN+rVV10": {"on_each_member's_sign": {"agree": 2, "disagree": 0}, "on_each_pair's_order": {"agree": 1, "disagree": 0}, "mean_difference": 0.265, "mean_absolute_difference_as_percent_of_the_mean_size": 25.9, "mean_absolute_difference_in_changes_between_members_as_percent_of_their_mean_size": 9.1}, "RPBE against r²SCAN+rVV10": {"on_each_member's_sign": {"agree": 2, "disagree": 0}, "on_each_pair's_order": {"agree": 1, "disagree": 0}, "mean_difference": 0.22, "mean_absolute_difference_as_percent_of_the_mean_size": 21.5, "mean_absolute_difference_in_changes_between_members_as_percent_of_their_mean_size": 36.4}, "ωB97M-V on a cluster against r²SCAN+rVV10": {"on_each_member's_sign": {"agree": 2, "disagree": 0}, "on_each_pair's_order": {"agree": 1, "disagree": 0}, "mean_difference": 0.14, "mean_absolute_difference_as_percent_of_the_mean_size": 13.7, "mean_absolute_difference_in_changes_between_members_as_percent_of_their_mean_size": 18.2}}}, {"quantity": "the largest rise on the whole way from the reactants to the products, any desorption included, in eV", "methods_and_checks": ["Plane-wave PAW DFT on slabs in VASP 6.6.1, with no zero-point terms. A learned potential proposed the structures, r²SCAN+rVV10 converged them, and any other method is a single point on those. Where 17 saddles from the same search were set against experiments, mostly for small molecules on silicon and metals, r²SCAN+rVV10's energy from the gas was off by 0.38 eV on average (70% of their mean size), and too low in 16. Against seven measured activation energies of eliminations from silanes, halodisilanes and germanes in the gas, r²SCAN+rVV10 with zero-point terms was off by 0.18 eV on average (8%), and missed our mark on the changes between like reactions (0.28 eV off, or about 100% of their mean size). On those molecules ωB97M-V (7%) and CCSD(T) (5%) met our marks. The highest step of one atom's removal didn't predict the measured activation energies of eight whole etches of Si and SiO₂, and missed our mark. Three of those, all by halogens or their atoms, had a stage for which no path to a stable product was found, and the other five were off by 0.8 eV on average (about 80%). These checks, and any counts of repeated searches, are from calculations in our DFT code, another code. The quickest 26 of 28 steps that were searched afresh in both codes had the same sort of outcome, though in one a search found only a part of the path. Their r²SCAN+rVV10 barriers and other energies differed by a mean 0.018 eV (under 2%), and by at most 0.05 eV but for two reaction energies (0.13 and 0.28 eV), whose searches probably found different products. The other 2 weren't compared. RPBE has no dispersion term, so can put a state that dispersion binds, as it does a large adsorbed molecule, far too high. The methods' agreement is therefore also counted without it. A value “on a cluster” is a hybrid's on the slab, corrected to the named method on a cluster that is cut from it, and so isn't independent of that hybrid's."], "members": [{"member": "amorphous SiO₂ with 4.1 F per nm²; site 2; (*O)SiF₃; bond to *O (a back bond)", "note": "Its own record lists a doubt.", "r²SCAN+rVV10": 0.97, "CCSD(T) on a cluster": 1.23, "HSE06-D3(BJ)": 1.09, "rev-vdW-DF2": 0.94, "RPBE": 1.17, "ωB97M-V on a cluster": 1.12}, {"member": "α-quartz SiO₂(0001) with 9.7 F per nm²; site 1; (*O)SiF₃; bond to *O (a back bond)", "note": "Its own record lists a doubt.", "r²SCAN+rVV10": 1.08, "CCSD(T) on a cluster": 1.35, "HSE06-D3(BJ)": 1.21, "rev-vdW-DF2": 1.04, "RPBE": 1.32, "ωB97M-V on a cluster": 1.21}], "agreement": {"margin": 0.03, "all methods but CCSD(T) on a cluster and RPBE and ωB97M-V on a cluster": {"on_each_member's_sign": {"agree": 2, "disagree": 0}, "on_each_pair's_order": {"agree": 1, "disagree": 0}}, "all methods": {"on_each_member's_sign": {"agree": 2, "disagree": 0}, "on_each_pair's_order": {"agree": 1, "disagree": 0}}, "HSE06-D3(BJ) against r²SCAN+rVV10": {"on_each_member's_sign": {"agree": 2, "disagree": 0}, "on_each_pair's_order": {"agree": 1, "disagree": 0}, "mean_difference": 0.125, "mean_absolute_difference_as_percent_of_the_mean_size": 12.2, "mean_absolute_difference_in_changes_between_members_as_percent_of_their_mean_size": 9.1}, "rev-vdW-DF2 against r²SCAN+rVV10": {"on_each_member's_sign": {"agree": 2, "disagree": 0}, "on_each_pair's_order": {"agree": 1, "disagree": 0}, "mean_difference": -0.035, "mean_absolute_difference_as_percent_of_the_mean_size": 3.4, "mean_absolute_difference_in_changes_between_members_as_percent_of_their_mean_size": 9.1}, "CCSD(T) on a cluster against r²SCAN+rVV10": {"on_each_member's_sign": {"agree": 2, "disagree": 0}, "on_each_pair's_order": {"agree": 1, "disagree": 0}, "mean_difference": 0.265, "mean_absolute_difference_as_percent_of_the_mean_size": 25.9, "mean_absolute_difference_in_changes_between_members_as_percent_of_their_mean_size": 9.1}, "RPBE against r²SCAN+rVV10": {"on_each_member's_sign": {"agree": 2, "disagree": 0}, "on_each_pair's_order": {"agree": 1, "disagree": 0}, "mean_difference": 0.22, "mean_absolute_difference_as_percent_of_the_mean_size": 21.5, "mean_absolute_difference_in_changes_between_members_as_percent_of_their_mean_size": 36.4}, "ωB97M-V on a cluster against r²SCAN+rVV10": {"on_each_member's_sign": {"agree": 2, "disagree": 0}, "on_each_pair's_order": {"agree": 1, "disagree": 0}, "mean_difference": 0.14, "mean_absolute_difference_as_percent_of_the_mean_size": 13.7, "mean_absolute_difference_in_changes_between_members_as_percent_of_their_mean_size": 18.2}}}, {"quantity": "the saddle's energy from the gas, in eV", "methods_and_checks": ["Plane-wave PAW DFT on slabs in VASP 6.6.1, with no zero-point terms. A learned potential proposed the structures, r²SCAN+rVV10 converged them, and any other method is a single point on those. Where 17 saddles from the same search were set against experiments, mostly for small molecules on silicon and metals, r²SCAN+rVV10's energy from the gas was off by 0.38 eV on average (70% of their mean size), and too low in 16. Against seven measured activation energies of eliminations from silanes, halodisilanes and germanes in the gas, r²SCAN+rVV10 with zero-point terms was off by 0.18 eV on average (8%), and missed our mark on the changes between like reactions (0.28 eV off, or about 100% of their mean size). On those molecules ωB97M-V (7%) and CCSD(T) (5%) met our marks. The highest step of one atom's removal didn't predict the measured activation energies of eight whole etches of Si and SiO₂, and missed our mark. Three of those, all by halogens or their atoms, had a stage for which no path to a stable product was found, and the other five were off by 0.8 eV on average (about 80%). These checks, and any counts of repeated searches, are from calculations in our DFT code, another code. The quickest 26 of 28 steps that were searched afresh in both codes had the same sort of outcome, though in one a search found only a part of the path. Their r²SCAN+rVV10 barriers and other energies differed by a mean 0.018 eV (under 2%), and by at most 0.05 eV but for two reaction energies (0.13 and 0.28 eV), whose searches probably found different products. The other 2 weren't compared. RPBE has no dispersion term, so can put a state that dispersion binds, as it does a large adsorbed molecule, far too high. The methods' agreement is therefore also counted without it. A value “on a cluster” is a hybrid's on the slab, corrected to the named method on a cluster that is cut from it, and so isn't independent of that hybrid's."], "members": [{"member": "amorphous SiO₂ with 4.1 F per nm²; site 2; (*O)SiF₃; bond to *O (a back bond)", "note": "Its own record lists a doubt.", "r²SCAN+rVV10": 0.71, "CCSD(T) on a cluster": 1.03, "HSE06-D3(BJ)": 0.88, "rev-vdW-DF2": 0.74, "RPBE": 1.14, "ωB97M-V on a cluster": 0.89}, {"member": "α-quartz SiO₂(0001) with 9.7 F per nm²; site 1; (*O)SiF₃; bond to *O (a back bond)", "note": "Its own record lists a doubt.", "r²SCAN+rVV10": 0.76, "CCSD(T) on a cluster": 1.12, "HSE06-D3(BJ)": 0.97, "rev-vdW-DF2": 0.8, "RPBE": 1.31, "ωB97M-V on a cluster": 0.98}], "agreement": {"margin": 0.03, "all methods but CCSD(T) on a cluster and RPBE and ωB97M-V on a cluster": {"on_each_member's_sign": {"agree": 2, "disagree": 0}, "on_each_pair's_order": {"agree": 1, "disagree": 0}}, "all methods": {"on_each_member's_sign": {"agree": 2, "disagree": 0}, "on_each_pair's_order": {"agree": 1, "disagree": 0}}, "HSE06-D3(BJ) against r²SCAN+rVV10": {"on_each_member's_sign": {"agree": 2, "disagree": 0}, "on_each_pair's_order": {"agree": 1, "disagree": 0}, "mean_difference": 0.19, "mean_absolute_difference_as_percent_of_the_mean_size": 25.9, "mean_absolute_difference_in_changes_between_members_as_percent_of_their_mean_size": 80.0}, "rev-vdW-DF2 against r²SCAN+rVV10": {"on_each_member's_sign": {"agree": 2, "disagree": 0}, "on_each_pair's_order": {"agree": 1, "disagree": 0}, "mean_difference": 0.035, "mean_absolute_difference_as_percent_of_the_mean_size": 4.8, "mean_absolute_difference_in_changes_between_members_as_percent_of_their_mean_size": 20.0}, "CCSD(T) on a cluster against r²SCAN+rVV10": {"on_each_member's_sign": {"agree": 2, "disagree": 0}, "on_each_pair's_order": {"agree": 1, "disagree": 0}, "mean_difference": 0.34, "mean_absolute_difference_as_percent_of_the_mean_size": 46.3, "mean_absolute_difference_in_changes_between_members_as_percent_of_their_mean_size": 80.0}, "RPBE against r²SCAN+rVV10": {"on_each_member's_sign": {"agree": 2, "disagree": 0}, "on_each_pair's_order": {"agree": 1, "disagree": 0}, "mean_difference": 0.49, "mean_absolute_difference_as_percent_of_the_mean_size": 66.7, "mean_absolute_difference_in_changes_between_members_as_percent_of_their_mean_size": 240.0}, "ωB97M-V on a cluster against r²SCAN+rVV10": {"on_each_member's_sign": {"agree": 2, "disagree": 0}, "on_each_pair's_order": {"agree": 1, "disagree": 0}, "mean_difference": 0.2, "mean_absolute_difference_as_percent_of_the_mean_size": 27.2, "mean_absolute_difference_in_changes_between_members_as_percent_of_their_mean_size": 80.0}}}, {"quantity": "the adsorption energy, in eV", "methods_and_checks": ["Plane-wave PAW DFT on slabs in VASP 6.6.1, with no zero-point terms. A learned potential proposed the structures, r²SCAN+rVV10 converged them, and any other method is a single point on those. Where 17 saddles from the same search were set against experiments, mostly for small molecules on silicon and metals, r²SCAN+rVV10's energy from the gas was off by 0.38 eV on average (70% of their mean size), and too low in 16. Against seven measured activation energies of eliminations from silanes, halodisilanes and germanes in the gas, r²SCAN+rVV10 with zero-point terms was off by 0.18 eV on average (8%), and missed our mark on the changes between like reactions (0.28 eV off, or about 100% of their mean size). On those molecules ωB97M-V (7%) and CCSD(T) (5%) met our marks. The highest step of one atom's removal didn't predict the measured activation energies of eight whole etches of Si and SiO₂, and missed our mark. Three of those, all by halogens or their atoms, had a stage for which no path to a stable product was found, and the other five were off by 0.8 eV on average (about 80%). These checks, and any counts of repeated searches, are from calculations in our DFT code, another code. The quickest 26 of 28 steps that were searched afresh in both codes had the same sort of outcome, though in one a search found only a part of the path. Their r²SCAN+rVV10 barriers and other energies differed by a mean 0.018 eV (under 2%), and by at most 0.05 eV but for two reaction energies (0.13 and 0.28 eV), whose searches probably found different products. The other 2 weren't compared. RPBE has no dispersion term, so can put a state that dispersion binds, as it does a large adsorbed molecule, far too high. The methods' agreement is therefore also counted without it. A value “on a cluster” is a hybrid's on the slab, corrected to the named method on a cluster that is cut from it, and so isn't independent of that hybrid's."], "members": [{"member": "amorphous SiO₂ with 4.1 F per nm²; site 2; (*O)SiF₃; bond to *O (a back bond)", "note": "Its own record lists a doubt.", "r²SCAN+rVV10": -0.26, "CCSD(T) on a cluster": -0.2, "HSE06-D3(BJ)": -0.2, "rev-vdW-DF2": -0.2, "RPBE": -0.03, "ωB97M-V on a cluster": -0.23}, {"member": "α-quartz SiO₂(0001) with 9.7 F per nm²; site 1; (*O)SiF₃; bond to *O (a back bond)", "note": "Its own record lists a doubt.", "r²SCAN+rVV10": -0.32, "CCSD(T) on a cluster": -0.23, "HSE06-D3(BJ)": -0.24, "rev-vdW-DF2": -0.24, "RPBE": -0.01, "ωB97M-V on a cluster": -0.24}], "agreement": {"margin": 0.03, "all methods but CCSD(T) on a cluster and RPBE and ωB97M-V on a cluster": {"on_each_member's_sign": {"agree": 2, "disagree": 0}, "on_each_pair's_order": {"agree": 1, "disagree": 0}}, "all methods": {"on_each_member's_sign": {"agree": 0, "disagree": 0, "too_close_to_tell": 2}, "on_each_pair's_order": {"agree": 0, "disagree": 0, "too_close_to_tell": 1}}, "HSE06-D3(BJ) against r²SCAN+rVV10": {"on_each_member's_sign": {"agree": 2, "disagree": 0}, "on_each_pair's_order": {"agree": 1, "disagree": 0}, "mean_difference": 0.07, "mean_absolute_difference_as_percent_of_the_mean_size": 24.1, "mean_absolute_difference_in_changes_between_members_as_percent_of_their_mean_size": 33.3}, "rev-vdW-DF2 against r²SCAN+rVV10": {"on_each_member's_sign": {"agree": 2, "disagree": 0}, "on_each_pair's_order": {"agree": 1, "disagree": 0}, "mean_difference": 0.07, "mean_absolute_difference_as_percent_of_the_mean_size": 24.1, "mean_absolute_difference_in_changes_between_members_as_percent_of_their_mean_size": 33.3}, "CCSD(T) on a cluster against r²SCAN+rVV10": {"on_each_member's_sign": {"agree": 2, "disagree": 0}, "on_each_pair's_order": {"agree": 0, "disagree": 0, "too_close_to_tell": 1}, "mean_difference": 0.075, "mean_absolute_difference_as_percent_of_the_mean_size": 25.9, "mean_absolute_difference_in_changes_between_members_as_percent_of_their_mean_size": 50.0}, "RPBE against r²SCAN+rVV10": {"on_each_member's_sign": {"agree": 0, "disagree": 0, "too_close_to_tell": 2}, "on_each_pair's_order": {"agree": 0, "disagree": 0, "too_close_to_tell": 1}, "mean_difference": 0.27, "mean_absolute_difference_as_percent_of_the_mean_size": 93.1, "mean_absolute_difference_in_changes_between_members_as_percent_of_their_mean_size": 133.3}, "ωB97M-V on a cluster against r²SCAN+rVV10": {"on_each_member's_sign": {"agree": 2, "disagree": 0}, "on_each_pair's_order": {"agree": 0, "disagree": 0, "too_close_to_tell": 1}, "mean_difference": 0.055, "mean_absolute_difference_as_percent_of_the_mean_size": 19.0, "mean_absolute_difference_in_changes_between_members_as_percent_of_their_mean_size": 83.3}}}, {"quantity": "the reaction energy, in eV", "methods_and_checks": ["Plane-wave PAW DFT on slabs in VASP 6.6.1, with no zero-point terms. A learned potential proposed the structures, r²SCAN+rVV10 converged them, and any other method is a single point on those. Where 17 saddles from the same search were set against experiments, mostly for small molecules on silicon and metals, r²SCAN+rVV10's energy from the gas was off by 0.38 eV on average (70% of their mean size), and too low in 16. Against seven measured activation energies of eliminations from silanes, halodisilanes and germanes in the gas, r²SCAN+rVV10 with zero-point terms was off by 0.18 eV on average (8%), and missed our mark on the changes between like reactions (0.28 eV off, or about 100% of their mean size). On those molecules ωB97M-V (7%) and CCSD(T) (5%) met our marks. The highest step of one atom's removal didn't predict the measured activation energies of eight whole etches of Si and SiO₂, and missed our mark. Three of those, all by halogens or their atoms, had a stage for which no path to a stable product was found, and the other five were off by 0.8 eV on average (about 80%). These checks, and any counts of repeated searches, are from calculations in our DFT code, another code. The quickest 26 of 28 steps that were searched afresh in both codes had the same sort of outcome, though in one a search found only a part of the path. Their r²SCAN+rVV10 barriers and other energies differed by a mean 0.018 eV (under 2%), and by at most 0.05 eV but for two reaction energies (0.13 and 0.28 eV), whose searches probably found different products. The other 2 weren't compared. RPBE has no dispersion term, so can put a state that dispersion binds, as it does a large adsorbed molecule, far too high. The methods' agreement is therefore also counted without it. A value “on a cluster” is a hybrid's on the slab, corrected to the named method on a cluster that is cut from it, and so isn't independent of that hybrid's."], "members": [{"member": "amorphous SiO₂ with 4.1 F per nm²; site 2; (*O)SiF₃; bond to *O (a back bond)", "note": "Its own record lists a doubt.", "r²SCAN+rVV10": -0.26, "CCSD(T) on a cluster": -0.24, "HSE06-D3(BJ)": -0.23, "rev-vdW-DF2": -0.3, "RPBE": -0.63, "ωB97M-V on a cluster": -0.25}, {"member": "α-quartz SiO₂(0001) with 9.7 F per nm²; site 1; (*O)SiF₃; bond to *O (a back bond)", "note": "Its own record lists a doubt.", "r²SCAN+rVV10": -0.09, "CCSD(T) on a cluster": -0.11, "HSE06-D3(BJ)": -0.1, "rev-vdW-DF2": -0.19, "RPBE": -0.73, "ωB97M-V on a cluster": -0.11}], "agreement": {"margin": 0.03, "all methods but CCSD(T) on a cluster and RPBE and ωB97M-V on a cluster": {"on_each_member's_sign": {"agree": 2, "disagree": 0}, "on_each_pair's_order": {"agree": 1, "disagree": 0}}, "all methods": {"on_each_member's_sign": {"agree": 2, "disagree": 0}, "on_each_pair's_order": {"agree": 0, "disagree": 1}}, "HSE06-D3(BJ) against r²SCAN+rVV10": {"on_each_member's_sign": {"agree": 2, "disagree": 0}, "on_each_pair's_order": {"agree": 1, "disagree": 0}, "mean_difference": 0.01, "mean_absolute_difference_as_percent_of_the_mean_size": 11.4, "mean_absolute_difference_in_changes_between_members_as_percent_of_their_mean_size": 23.5}, "rev-vdW-DF2 against r²SCAN+rVV10": {"on_each_member's_sign": {"agree": 2, "disagree": 0}, "on_each_pair's_order": {"agree": 1, "disagree": 0}, "mean_difference": -0.07, "mean_absolute_difference_as_percent_of_the_mean_size": 40.0, "mean_absolute_difference_in_changes_between_members_as_percent_of_their_mean_size": 35.3}, "CCSD(T) on a cluster against r²SCAN+rVV10": {"on_each_member's_sign": {"agree": 2, "disagree": 0}, "on_each_pair's_order": {"agree": 1, "disagree": 0}, "mean_difference": 0.0, "mean_absolute_difference_as_percent_of_the_mean_size": 11.4, "mean_absolute_difference_in_changes_between_members_as_percent_of_their_mean_size": 23.5}, "RPBE against r²SCAN+rVV10": {"on_each_member's_sign": {"agree": 2, "disagree": 0}, "on_each_pair's_order": {"agree": 0, "disagree": 1}, "mean_difference": -0.505, "mean_absolute_difference_as_percent_of_the_mean_size": 288.6, "mean_absolute_difference_in_changes_between_members_as_percent_of_their_mean_size": 158.8}, "ωB97M-V on a cluster against r²SCAN+rVV10": {"on_each_member's_sign": {"agree": 2, "disagree": 0}, "on_each_pair's_order": {"agree": 1, "disagree": 0}, "mean_difference": -0.005, "mean_absolute_difference_as_percent_of_the_mean_size": 8.6, "mean_absolute_difference_in_changes_between_members_as_percent_of_their_mean_size": 17.6}}}]}